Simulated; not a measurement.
{"formula": "Pd3Sn2Sb", "space_group": "Cmcm", "property": "Mössbauer parameters", "of": {"nucleus": "119Sn"}, "method": {"name": "r²SCAN", "program": "dft", "known_error": "In our tests its isomer shifts missed 27 measured ones by 0.12 mm/s on average, and its splittings were typically a quarter off, and too large for tin(II)."}, "notes": ["The parameters are for atoms at rest. Velocities are for the γ ray of 23.87 keV. The splitting has the sign of eQVzz, for the excited level's tabulated quadrupole moment Q of −132 mb (Stone, IAEA, INDC(NDS)-0833, 2021).", "The isomer shift is against CaSnO₃ or SnO₂, from the density at the nucleus by a straight line that is fitted to the measured shifts of 27 sites. How well it ranks similar crystals hasn't been tested.", "Spin–orbit coupling is left out, which can move the gradients at and beside Sn and Sb. In our tests it moved some heavy elements' by next to nothing, and Bi's in Bi₂Se₃ by over half."], "values": {"sites": {"Sn": {"isomer_shift_mm_per_s": 1.98, "quadrupole_splitting_mm_per_s": -0.42, "Vzz_1e21_V_per_m2": 4.81, "asymmetry": 0.54, "Vzz_axis": "along c"}}}, "structure": {"cell": {"a": 12.234, "b": 7.015, "c": 5.659}, "sites": [["Pd", "4a", 0, 0, 0], ["Pd", "8e", 0.3357, 0, 0], ["Sn", "8g", 0.1693, 0.1632, 0.25], ["Sb", "4c", 0, 0.6717, 0.25]], "relaxed_in": "r²SCAN", "starting_structure": "a calculated one from the Alexandria database"}, "ground_state": {"method": "r²SCAN", "program": "dft", "energy_above_hull_meV_per_atom": 4, "magnetic_order": "none"}, "notes_on_the_results": {"notes": ["By Löwdin's projections, Sn's valence shell holds 1.50 s and 2.54 p electrons, of which the p orbital along the axis of Vzz holds 0.83 electrons, and the two across it 0.86 each on average. These counts move charge from anions to cations, so they compare only between sites with like neighbours, and to about 0.03 electron. In our tests an imbalance of under 0.2 electron followed the gradient poorly. In a few test crystals an s electron was worth about +3.6 mm/s of shift, and a p electron −0.4."]}, "run_times": {"this_property": ["r²SCAN single point with electric field gradients (12 atoms, 891 k-points): 24 s on 16 vCPUs (AMD EPYC).", "r²SCAN single point with electric field gradients (12 atoms, 360 k-points): 31 s on 4 vCPUs (AMD EPYC).", "r²SCAN single point (12 atoms, 360 k-points): 46 s on 4 vCPUs (AMD EPYC).", "Together these used 12 vCPU-minutes."]}}